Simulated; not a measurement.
{"formula": "Ba2ZrTiO6", "space_group": "Fm-3m", "property": "point defect", "of": {"defect": "O vacancy"}, "method": {"name": "r²SCAN supercell at one k-point, searched from several starting structures in PBEsol, corrected for its size, and set against HSE06's band edges", "program": "VASP 6.6.1, with our DFT code for the band edges and the permittivity, our DFT code for the search for higher spins, and pydefect 0.10.1 for the correction", "known_error": "Seven anion vacancies' levels were 0.6 eV from measured ones on average; formation energies were 0.5 eV off for Schottky and Frenkel pairs, nearly all in halides, and a like calculation of neutral oxygen vacancies was 0.8 eV off."}, "notes": ["Charges from +2 to 0 were calculated, in a supercell of 60 atoms whose images lie 10.0 Å apart. There, at one mean-value k-point, away from Γ, VASP relaxed six defect structures with PBEsol, and then, with r²SCAN, the best at each charge that the defect held. A relaxation stops, often at its first step in the second functional, once it is predicted to gain under 4 meV more in the first or 8 meV in the second, and that gain is counted. One that runs out of steps may have up to 50 meV left. The size correction (after Kumagai and Oba) uses a static permittivity of 130.", "In such a compound of Ti, HSE06's gap may be too wide as well as too narrow, and the levels' depths err with it. The edges' error also passes into the formation energies of charged states, and of those with a shallow or localised carrier.", "The remaining notes are on the crystal's structure and ground state.", "The gap in r²SCAN is typically 20 to 30% too narrow, by our tests."], "caution": "Some of these results are doubtful; see the notes after them.", "values": {"host_band_gap_eV": 3.87, "stable_charges": null, "transition_levels": [{"charges": "+2/+1", "above_valence_band_eV": null, "below_conduction_band_eV": null}, {"charges": "+1/0", "above_valence_band_eV": null, "below_conduction_band_eV": null}], "formation_energy_with_fermi_level_at_valence_band_top_eV": {"+2": -6.05, "+1": -2.37, "0": null}, "formation_energy_with_fermi_level_in_mid_gap_eV": -2.18, "growth_for_these_energies": {"favours_the_defect": "most", "chemical_potentials_from_elements_at_0_K_eV": {"O": -5.41}, "in_equilibrium_with": ["solid BaZrO₃ from the Materials Project", "solid Ti₂O from the Materials Project", "solid Ba₂TiO₄ from the Materials Project"]}, "opposite_growth": {"chemical_potentials_from_elements_at_0_K_eV": {"O": -1.1}, "in_equilibrium_with": ["O₂ gas at 1000 K and 1 bar"], "adds_to_formation_energy_eV": 4.31}, "unpaired_electrons": {"+2": 0, "+1": 1, "0": null}}, "structure": {"cell": {"a": 8.191}, "sites": [["Ba", "8c", 0.25, 0.25, 0.25], ["Zr", "4a", 0, 0, 0], ["Ti", "4b", 0.5, 0.5, 0.5], ["O", "24e", 0.2573, 0, 0]], "relaxed_in": "r²SCAN", "starting_structure": "a calculated one from the Open Quantum Materials Database"}, "ground_state": {"method": "r²SCAN", "program": "our DFT code", "energy_above_hull_meV_per_atom": 1, "magnetic_order": "none"}, "notes_on_the_results": {"notes": ["Aligned by the mean electrostatic potential, HSE06's valence-band top lies 0.72 eV below r²SCAN's, and its conduction-band bottom 0.39 eV above r²SCAN's, whose gap is 2.76 eV with the supercell's settings. Unless it is said below, a deep level stays put while those edges move, so its depth changes by that edge's shift.", "At the level (+2/+1) the electron is localised on a single Ti (one with 5 O neighbours), though it is at the point of spreading. Its energy is taken from the orbital that it fills, in the distorted cell with that orbital empty, since r²SCAN would spread it out, and moves with the conduction-band bottom from r²SCAN to HSE06. The level (+1/0) isn't settled, since if the localised electron comes out too deep, it comes out too near the conduction band.", "At a charge of +2, its nearest Ti (at first 1.99 Å away) moves about 0.2 Å outwards, and its nearest Zr (at first 2.11 Å away) moves about 0.2 Å outwards. At a charge of 0, its nearest Ti (at first 1.99 Å away) moves about 0.05 Å outwards, and its nearest Zr (at first 2.11 Å away) moves about 0.1 Å outwards. At a charge of +1 the defect has the localised electron. 67% of its orbital is on one Ti. The Ti's 5 bonds to O, of 1.79 to 1.96 Å, lengthen by between 0.00 and 0.11 Å.", "Where a closed shell's last filled and first empty orbitals lay close in energy and were at least partly localised, our DFT code relaxed it in r²SCAN both without spin and as a triplet. For the charge of 0, where they lay 0.21 eV apart, the triplet puts an electron into the conduction band, and so isn't counted as a state of the defect; its total energy is 0.30 eV lower than the closed shell's. With the true, wider gap the defect might hold such a triplet, so the spin at 0 is unsure in r²SCAN. No state with opposed spins and no net moment was sought.", "For the charge of 0 the higher spin is passed over only for how its spread carriers are counted. With the true, wider gap the defect might hold them otherwise than in r²SCAN, and that spin might then be the lower. So the energy at a charge of 0 turns on that, and isn't settled. That leaves the list of stable charges and the levels (+2/+1) and (+1/0) unsettled.", "The following capture's numbers are only for information, and aren't settled, since its level isn't. At a charge of +1 the defect can capture a hole from the valence-band top, which frees 3.67 eV. Its luminescence isn't settled, since no structure was found in which the atoms are at rest and the carrier is still tightly trapped in the same way. The hole is taken from its band's edge, though by this method it first traps itself in this crystal, by 0.27 eV, which would lower the zero-phonon line by as much.", "No run was made at a negative charge, since the search stops where PBEsol shows no level of the defect's own for more electrons, so such a state isn't ruled out.", "These numbers aren't settled, and are only for information. The charges that came out stable are +2, +1 and 0. With the Fermi level at the valence-band top, the formation energy came out at 1.30 eV at a charge of 0. Counted from the valence-band top, the runs put the level (+2/+1) at 3.67 eV and the level (+1/0) at 3.68 eV.", "O₂ is taken as no richer than at 1000 K and 1 bar, and all else is at 0 K. With the Fermi level less than 3.02 eV above the valence-band top its energy is below zero, so it would form until it had pushed the Fermi level back."]}, "run_times": {"this_property": ["Our DFT code, r²SCAN single point (10 atoms, 4×4×4 k-mesh): 6 s on 4 vCPUs (AMD EPYC).", "Our DFT code, HSE06 single point (10 atoms, 4×4×4 k-mesh): 10 s on 16 vCPUs (AMD EPYC).", "Our DFT code, r²SCAN single point with band energies (10 atoms, 5×5×5 k-mesh, bands at 4 k-points): 5 s on 4 vCPUs (AMD EPYC).", "Our DFT code, r²SCAN DFPT Γ-point phonons, permittivity and Born charges with their ground state (10 atoms, 5×5×5 k-mesh, further k-points of its own for the field's response): 14 s on 16 vCPUs (AMD EPYC).", "pydefect, finite-size charge corrections, 7 runs: 2 to 4 s each on 4 vCPUs, summing to 18 s.", "Our DFT code, r²SCAN relaxation of a supercell's atoms, to compare its spins, 2 runs (59 atoms, 1 k-point): 46 s (2 steps) and 3.4 min (spin-polarised, 5 steps) on 4 vCPUs (Intel Xeon).", "Its runs, timed or not, include those on the perfect crystal, and any on an element, but not those behind its hull of competing phases."]}}